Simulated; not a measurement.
{"title": "Electromigration barriers: the Pt vacancy on PtAl2(110)", "crystal": {"formula": "PtAl2", "structure": "fluorite", "space group": "Fm-3m (225)", "r²SCAN conventional cell's edges in Å, and its angles": [5.906, 5.906, 5.906, 90.0, 90.0, 90.0]}, "face": "An ideal cut, bare and relaxed, with no search for a reconstruction or segregation. It has Al and Pt outermost.", "method": "Plane-wave PAW DFT, in a periodic slab of 90 atoms, 8.3 Å thick, with its lowest layers held, about 15 Å of vacuum and a dipole correction, at the perfect crystal's lattice at 0 K, with no spin–orbit coupling or zero-point energy. The learned potential PET-MAD proposed the starting structures, and gives none of the values. Structures and vibrations are r²SCAN's, without spin, with 0.25 eV of Gaussian smearing and k-points about 0.25 Å⁻¹ apart. Energies are single points on an interpolated mesh that is twice as fine, extrapolated from 0.15 eV of smearing to none, each with a search for lower electronic and magnetic states at 0.27 Å⁻¹. PBEsol and RPBE take those structures, scaled to their own volumes of the crystal. The smooth cutoff's middle is 570 eV in r²SCAN and 360 eV in the others. In our usual cell, of 60 sites, the defect came too near its own image, so the whole search was repeated in this wider one. The runs below include every cell's, and our tests of size began from the usual cells. The chemical potentials come from a bulk cell of 96 sites. The vibrations of form 2, form 3, the saddle of hop 6, the saddle of hop 9 and the saddle of hop 10 were run separately, in 45 minutes on an H100, and aren't among its listed runs.", "lab_check": "This method missed its lab check. The main method differed from 11 measured barriers of a metal's own adatom, on faces of Al, Cu, Ir, Rh and W, by 22% on average (9 too high), and gave no value for 1 more. Our limit for passing is 20%. Vacancies, formation energies and compounds' faces are unchecked.", "our_tests": "In r²SCAN, on pure metals, larger slabs moved 47 defects' easiest barriers on average by 5% of their mean size (0.29 eV at most, and 8 by over 10%), their formation energies by 10% (0.22 eV, and 22), and 39 activation energies by 4% (0.28 eV, and 7). Denser k-points moved barriers and activation energies by under 1% on average, and δD's prefactor by up to twofold. Compounds' faces weren't tested so. A search can miss a lower form or route. ", "about": "As this defect travels it carries 1 Pt atom the other way. A migration barrier is the highest saddle of the lowest route found on which the defect advances without end, over the lowest form that has the same atoms, which needn't lie on that route. How much it carries depends on its number too, so the activation energy adds its formation energy, with atoms taken from or given to the bulk. That is an effective energy at 300 °C, with the chemical potentials that the bulk's single defects set at the exact composition. δD is its number per area in equilibrium, with its vibrations' entropy, times its diffusion coefficient and an atom's volume, on a terrace with no steps or thermal expansion. Neither δD nor the activation energy is given where it forms for under 0.15 eV in this slab, since a face with so cheap a defect wouldn't stay as it was cut. Rates are from classical harmonic transition-state theory, with the forms in equilibrium with each other, and are poor for barriers under about 0.15 eV. All methods use r²SCAN's vibrations of all the free atoms, in which any mode under 0.5 THz counts as that, but for a saddle's unstable one. Diffusion is that of a walk on the listed hops. A hop with no prefactor of its own takes that of r²SCAN's limiting one, and a form with no vibrations of its own takes the entropy of r²SCAN's lowest. The walk's count of parallel paths can be threefold off. The temperatures stand for a working chip, an accelerated test and the hottest step in making its wiring, at zero pressure. The current's force isn't calculated here. Lengths are in Å, volumes in Å³, charges in e and moments in μB. Bader charges are rough, and are left out where the program found their basins unstable.", "search": {"about": "The potential tried hops of near atoms of either element into an empty site, and of two in a chain where one alone fell back. The defect had to stay within about 5 Å across, with at most three further misplaced atoms or empty sites, and no deeper than 1.6 Å. That width left out its displaced neighbours. A second search, from another seed, went on from the first. It sought no saddle over 7 eV. r²SCAN screened the likely hops by single points, and refined the lowest routes by climbing-image elastic bands.", "on the potential": {"forms": 15, "elastic bands": 197}, "in r²SCAN": {"single points": 41, "relaxations": 17, "elastic bands": 20}}, "effective formation energy of its lowest form, eV": {"PBEsol": 0.8}, "supercell": [[12.5275, 0.0, 0.0], [0.0, 11.8111, 0.0], [0.0, 0.0, 23.0]], "top layers of the clean face, in r²SCAN": {"Al": {"mean Bader charge": 1.69}, "Pt": {"mean Bader charge": -3.27}}, "forms, with energies over each method's lowest": [{"form": 1, "energy, eV": {"r²SCAN": 0.0, "PBEsol": 0.0, "RPBE": 0.0}, "in r²SCAN": {"parts": [{"part": "Pt vacancy", "site's depth under the top": 0.0, "neighbours": {"Al": "2 at 2.18, 2 at 2.47, 2 at 2.96"}, "neighbours in the perfect cell": {"Al": "6 at 2.51"}, "neighbours' mean Bader charges": {"Al": 1.38}}], "structure": {"elements, in order": "Al24Pt12Al36Pt17", "positions": [[2.0879, 1.4764, 6.5], [2.0879, 4.4292, 6.5], [0.0, 4.4292, 8.5879], [0.0, 1.4764, 8.5879], [2.0879, 7.3819, 6.5], [2.0879, 10.3347, 6.5], [0.0, 10.3347, 8.5879], [0.0, 7.3819, 8.5879], [6.2638, 1.4764, 6.5], [6.2638, 4.4292, 6.5], [4.1758, 4.4292, 8.5879], [4.1758, 1.4764, 8.5879], [6.2638, 7.3819, 6.5], [6.2638, 10.3347, 6.5], [4.1758, 10.3347, 8.5879], [4.1758, 7.3819, 8.5879], [10.4396, 1.4764, 6.5], [10.4396, 4.4292, 6.5], [8.3517, 4.4292, 8.5879], [8.3517, 1.4764, 8.5879], [10.4396, 7.3819, 6.5], [10.4396, 10.3347, 6.5], [8.3517, 10.3347, 8.5879], [8.3517, 7.3819, 8.5879], [0.0, 0.0, 6.5], [2.0879, 2.9528, 8.5879], [0.0, 5.9055, 6.5], [2.0879, 8.8583, 8.5879], [4.1758, 0.0, 6.5], [6.2638, 2.9528, 8.5879], [4.1758, 5.9055, 6.5], [6.2638, 8.8583, 8.5879], [8.3517, 0.0, 6.5], [10.4396, 2.9528, 8.5879], [8.3517, 5.9055, 6.5], [10.4396, 8.8583, 8.5879], [2.0857, 1.4712, 10.6797], [2.0738, 4.3993, 10.7142], [-0.0272, 4.4158, 12.7375], [-0.1172, 1.4158, 12.7431], [1.9406, 0.9434, 14.4419], [2.0781, 4.5642, 14.6712], [2.0934, 7.3739, 10.6708], [2.0967, 10.334, 10.6502], [0.117, 10.3928, 12.7406], [0.027, 7.395, 12.7381], [2.0893, 7.3324, 14.8192], [2.3944, 10.0806, 14.9319], [6.2597, 1.4788, 10.671], [6.2724, 4.4335, 10.6794], [4.1304, 4.4047, 12.7301], [4.1858, 1.4556, 12.7255], [6.2555, 1.3643, 14.7207], [6.2638, 4.5276, 14.7168], [6.2554, 7.3775, 10.6795], [6.268, 10.332, 10.6712], [4.2028, 10.3405, 12.6859], [4.1666, 7.3647, 12.7221], [6.264, 7.2821, 14.7172], [6.2719, 10.4472, 14.7211], [10.4312, 1.4768, 10.6498], [10.4341, 4.4369, 10.6708], [8.3614, 4.4456, 12.7219], [8.325, 1.4704, 12.6857], [10.1342, 1.7312, 14.9327], [10.4381, 4.477, 14.8199], [10.4536, 7.4121, 10.7147], [10.4418, 10.3396, 10.68], [8.3416, 10.3555, 12.7257], [8.3972, 7.4056, 12.7305], [10.4495, 7.2457, 14.6717], [10.5894, 10.8719, 14.4388], [0.0001, 0.0, 10.643], [2.0328, 2.8642, 12.8606], [-0.0002, 5.9056, 10.6709], [2.1067, 8.8723, 12.7672], [-0.0002, 5.9047, 14.7495], [4.1787, 0.0064, 10.6401], [6.2464, 2.9597, 12.796], [4.1701, -0.0465, 14.7591], [4.1654, 5.8823, 10.6575], [6.2815, 8.8509, 12.7964], [4.1708, 5.9072, 14.7481], [8.349, -0.0065, 10.64], [10.4213, 2.9379, 12.7665], [8.3579, 0.0467, 14.7585], [8.3624, 5.9285, 10.6575], [10.4939, 8.9469, 12.8619], [8.3569, 5.9027, 14.7483]]}}}, {"form": 2, "energy, eV": {"r²SCAN": 0.01, "PBEsol": 0.01, "RPBE": 0.02}, "in r²SCAN": {"parts": [{"part": "Pt vacancy", "site's depth under the top": 0.0}], "its vibrations' entropy over form 1's, in k": 0.1, "its share of these defects at 300 °C": 0.44}}, {"form": 3, "energy, eV": {"r²SCAN": 0.16, "PBEsol": 0.1, "RPBE": 0.07}, "in r²SCAN": {"parts": [{"part": "Al vacancy", "site's depth under the top": 0.0}, {"part": "Pt vacancy", "site's depth under the top": 0.0}, {"part": "Al adatom", "height over the top": 0.22, "straight beneath": "no atom", "neighbours": {"Al": "2 at 2.63, 1 at 2.70, 1 at 2.76, 1 at 2.78", "Pt": "1 at 2.71, 1 at 2.75, 1 at 3.10"}}], "the parts' distances from each other": [2.51, 2.57, 2.98], "other atoms far off any site, with that distance": [["Al", 1.77]], "its vibrations' entropy over form 1's, in k": -0.8, "its share of these defects at 300 °C": 0.02}}, {"form": 4, "energy, eV": {"r²SCAN": 0.55, "PBEsol": 0.63, "RPBE": 0.41}, "in r²SCAN": {"parts": [{"part": "Al vacancy", "site's depth under the top": 0.0}, {"part": "Al on Pt's site", "site's depth under the top": 0.0}], "the parts' distances from each other, from an antisite's lattice site": [2.51]}}, {"form": 5, "energy, eV": {"r²SCAN": 1.02, "PBEsol": 0.86, "RPBE": 0.98}, "in r²SCAN": {"parts": [{"part": "Al vacancy", "site's depth under the top": 0.0}, {"part": "Pt vacancy", "site's depth under the top": 0.0}, {"part": "Al on Pt's site", "site's depth under the top": 0.0}, {"part": "Pt adatom", "height over the top": -1.82, "straight beneath": "no atom", "neighbours": {"Al": "1 at 2.58, 1 at 2.60, 2 at 2.63, 1 at 2.68, 1 at 2.71, 1 at 2.75, 1 at 2.77", "Pt": "1 at 2.89, 1 at 2.94, 2 at 3.09"}}], "the parts' distances from each other, from an antisite's lattice site": [2.51, 2.51, 2.27, 4.18, 2.79, 2.76]}}, {"form": 6, "energy, eV": {"r²SCAN": 1.05, "PBEsol": 0.88, "RPBE": 1.01}, "in r²SCAN": {"parts": [{"part": "Al vacancy", "site's depth under the top": 0.0}, {"part": "Pt vacancy", "site's depth under the top": 0.0}, {"part": "Al on Pt's site", "site's depth under the top": 0.0}, {"part": "Pt adatom", "height over the top": -1.83, "straight beneath": "no atom", "neighbours": {"Al": "1 at 2.57, 3 at 2.62, 1 at 2.67, 1 at 2.69, 2 at 2.75", "Pt": "1 at 2.92, 1 at 2.93, 1 at 3.07, 1 at 3.09"}}], "the parts' distances from each other, from an antisite's lattice site": [2.51, 2.51, 2.27, 4.18, 2.8, 2.76]}}, {"form": 7, "energy, eV": {"r²SCAN": 1.24, "PBEsol": 0.94, "RPBE": 1.18}, "in r²SCAN": {"parts": [{"part": "Pt vacancy", "site's depth under the top": 0.0}, {"part": "Pt vacancy", "site's depth under the top": 0.0}, {"part": "Pt adatom", "height over the top": -1.89, "straight beneath": "no atom", "neighbours": {"Al": "1 at 2.56, 1 at 2.57, 2 at 2.65, 4 at 2.70", "Pt": "1 at 2.84, 1 at 2.87, 1 at 3.00, 1 at 3.11"}}], "the parts' distances from each other": [4.18, 2.84, 2.79], "other atoms far off any site, with that distance": [["Al", 1.0], ["Al", 0.97]]}}, {"form": 8, "energy, eV": {"r²SCAN": 1.57, "PBEsol": 1.47, "RPBE": 1.34}, "in r²SCAN": {"parts": [{"part": "Pt vacancy", "site's depth under the top": 0.0}, {"part": "Al on Pt's site", "site's depth under the top": 0.0}, {"part": "Pt on Al's site", "site's depth under the top": 0.0}], "the parts' distances from each other, from an antisite's lattice site": [4.18, 2.51, 2.51], "other atoms far off any site, with that distance": [["Al", 0.62]]}}], "hops, with energies likewise": [{"hop": 1, "from form": 2, "to form": 1, "moves": ["Al goes 0.96 Å", "Al goes 0.93 Å"], "saddle, eV": {"r²SCAN": 0.04, "PBEsol": 0.04, "RPBE": 0.06}}, {"hop": 2, "from form": 4, "to form": 1, "moves": ["Al goes 2.03 Å, from Pt's site to Al's site"], "saddle, eV": {"r²SCAN": 0.67, "PBEsol": 0.68, "RPBE": 0.55}}, {"hop": 3, "from form": 7, "to form": 5, "moves": ["Al goes 1.36 Å, from off the sites to Pt's site"], "saddle, eV": {"r²SCAN": 1.24, "PBEsol": 0.95, "RPBE": 1.17}}, {"hop": 4, "from form": 7, "to form": 6, "moves": ["Al goes 1.44 Å, from off the sites to Pt's site"], "saddle, eV": {"r²SCAN": 1.26, "PBEsol": 0.98, "RPBE": 1.19}, "note": "To within 0.15 Å, its saddle is also that of hop 5, and they share its rate in the diffusion."}, {"hop": 5, "from form": 7, "to form": 5, "moves": ["Al goes 1.4 Å, from off the sites to Pt's site"], "saddle, eV": {"r²SCAN": 1.26, "PBEsol": 0.98, "RPBE": 1.19}, "note": "To within 0.15 Å, its saddle is also that of hop 4, and they share its rate in the diffusion."}, {"hop": 6, "from form": 5, "to form": 5, "moves": ["Al goes 2.53 Å, from Pt's site to Al's site", "Al goes 2.53 Å, from Al's site to Pt's site"], "saddle, eV": {"r²SCAN": 1.42, "PBEsol": 1.16, "RPBE": 1.42}}, {"hop": 7, "from form": 5, "to form": 1, "moves": ["Pt goes 2.78 Å, from off the sites to Pt's site", "Al goes 1.84 Å, from Pt's site to Al's site"], "saddle, eV": {"r²SCAN": 1.58, "PBEsol": 1.5, "RPBE": 1.35}, "r²SCAN Vineyard prefactor from form 1, THz": 11.0, "note": "To within 0.15 Å, its saddle is also that of hop 8, and they share its rate in the diffusion."}, {"hop": 8, "from form": 5, "to form": 4, "moves": ["Pt goes 2.81 Å, from off the sites to Pt's site"], "saddle, eV": {"r²SCAN": 1.58, "PBEsol": 1.5, "RPBE": 1.35}, "r²SCAN Vineyard prefactor from form 1, THz": 11.0, "note": "To within 0.15 Å, its saddle is also that of hop 7, and they share its rate in the diffusion."}, {"hop": 9, "from form": 2, "to form": 6, "moves": ["Pt goes 2.79 Å, from Pt's site to off the sites", "Al goes 1.91 Å, from Al's site to Pt's site"], "saddle, eV": {"r²SCAN": 1.62, "PBEsol": 1.52, "RPBE": 1.39}, "r²SCAN Vineyard prefactor from form 1, THz": 20.0, "note": "To within 0.15 Å, its saddle is also that of hop 10, and they share its rate in the diffusion."}, {"hop": 10, "from form": 1, "to form": 6, "moves": ["Pt goes 2.79 Å, from Pt's site to off the sites", "Al goes 1.87 Å, from Al's site to Pt's site"], "saddle, eV": {"r²SCAN": 1.62, "PBEsol": 1.52, "RPBE": 1.39}, "r²SCAN Vineyard prefactor from form 1, THz": 20.0, "note": "To within 0.15 Å, its saddle is also that of hop 9, and they share its rate in the diffusion."}, {"hop": 11, "from form": 8, "to form": 5, "moves": ["Pt goes 2.23 Å, from Al's site to off the sites", "Al goes 1.12 Å"], "saddle, eV": {"r²SCAN": 1.71, "PBEsol": 1.63, "RPBE": 1.49}}], "directions": {"along [-110]": {"the hops in one period of r²SCAN's route, each in some orientation and sense": [7, 7, 6], "limiting hop": {"r²SCAN": 7, "PBEsol": 8, "RPBE": 6}, "migration barrier, eV": {"r²SCAN": 1.58, "PBEsol": 1.5, "RPBE": 1.42, "spread": "0.16 eV, or 11% of their mean size"}, "activation energy, with its formation, eV": {"r²SCAN": 2.57, "PBEsol": 2.3, "RPBE": 2.34, "spread": "0.27 eV, or 11% of their mean size"}, "rates": {"r²SCAN unstable mode, i THz": 1.1, "r²SCAN Vineyard prefactor from form 1, in the fixed cell, THz": 11.0, "prefactor in a method with another limiting hop or lowest form, from r²SCAN's vibrations of those, as used, THz": {"PBEsol": 11.0, "RPBE": "none, so it takes r²SCAN's"}, "log10 of the passages over one such saddle each way, per second, over the number of defects in the lowest form": {"100 °C": {"r²SCAN": -8.3, "PBEsol": -7.2, "RPBE": -6.1, "spread": 2.2}, "300 °C": {"r²SCAN": -0.9, "PBEsol": -0.1, "RPBE": 0.6, "spread": 1.5}, "400 °C": {"r²SCAN": 1.2, "PBEsol": 1.8, "RPBE": 2.4, "spread": 1.2}}}, "log10 of the defect's own diffusion coefficient at 300 °C, in cm²/s": {"r²SCAN": -15.9, "PBEsol": -15.1, "RPBE": -14.6}, "log10 of δD, in cm³/s": {"100 °C": {"r²SCAN": -43.4, "PBEsol": -39.6, "RPBE": -40.3, "spread": 3.8}, "300 °C": {"r²SCAN": -31.2, "PBEsol": -28.7, "RPBE": -29.3, "spread": 2.5}, "400 °C": {"r²SCAN": -27.9, "PBEsol": -25.7, "RPBE": -26.3, "spread": 2.2}}, "limiting saddle, in r²SCAN": {"moving atoms": [{"element": "Pt", "off the straight line": 0.77, "neighbours": {"Al": "1 at 2.40, 1 at 2.49, 1 at 2.51, 1 at 2.61", "Pt": "1 at 3.00"}, "Bader charge": -2.42}, {"element": "Al", "off the straight line": 0.14, "neighbours": {"Pt": "1 at 2.51", "Al": "1 at 2.65, 1 at 2.67, 1 at 2.69, 1 at 2.73, 1 at 2.92"}, "Bader charge": 0.24}], "structure": {"elements, in order": "Al24Pt12Al36Pt17", "positions": [[2.0879, 1.4764, 6.5], [2.0879, 4.4292, 6.5], [0.0, 4.4292, 8.5879], [0.0, 1.4764, 8.5879], [2.0879, 7.3819, 6.5], [2.0879, 10.3347, 6.5], [0.0, 10.3347, 8.5879], [0.0, 7.3819, 8.5879], [6.2638, 1.4764, 6.5], [6.2638, 4.4292, 6.5], [4.1758, 4.4292, 8.5879], [4.1758, 1.4764, 8.5879], [6.2638, 7.3819, 6.5], [6.2638, 10.3347, 6.5], [4.1758, 10.3347, 8.5879], [4.1758, 7.3819, 8.5879], [10.4396, 1.4764, 6.5], [10.4396, 4.4292, 6.5], [8.3517, 4.4292, 8.5879], [8.3517, 1.4764, 8.5879], [10.4396, 7.3819, 6.5], [10.4396, 10.3347, 6.5], [8.3517, 10.3347, 8.5879], [8.3517, 7.3819, 8.5879], [0.0, 0.0, 6.5], [2.0879, 2.9528, 8.5879], [0.0, 5.9055, 6.5], [2.0879, 8.8583, 8.5879], [4.1758, 0.0, 6.5], [6.2638, 2.9528, 8.5879], [4.1758, 5.9055, 6.5], [6.2638, 8.8583, 8.5879], [8.3517, 0.0, 6.5], [10.4396, 2.9528, 8.5879], [8.3517, 5.9055, 6.5], [10.4396, 8.8583, 8.5879], [2.0911, 1.4648, 10.6578], [2.1066, 4.4046, 10.7097], [0.0308, 4.4074, 12.7205], [0.0819, 1.4284, 12.7362], [0.2727, 0.1897, 15.1161], [2.1026, 4.5423, 14.6641], [2.0866, 7.3507, 10.6446], [2.0882, 10.3206, 10.6516], [0.015, 10.3471, 12.7181], [-0.0112, 7.3508, 12.7356], [2.0713, 7.3019, 14.817], [1.9743, 9.9807, 14.94], [6.2683, 1.4713, 10.6558], [6.2749, 4.4346, 10.6718], [4.2069, 4.418, 12.7274], [4.2338, 1.4817, 12.7388], [6.6526, 1.7706, 14.943], [6.2736, 4.4769, 14.8145], [6.2496, 7.43, 10.7305], [6.2514, 10.3439, 10.6968], [3.9618, 10.4893, 12.8409], [4.1467, 7.409, 12.7334], [6.2491, 7.2517, 14.6568], [6.1458, 10.8875, 14.4743], [10.4535, 1.47, 10.6589], [10.4266, 4.4376, 10.668], [8.3645, 4.4388, 12.715], [8.4012, 1.4735, 12.6791], [10.4904, 1.4863, 14.811], [10.418, 4.4749, 14.7633], [10.4399, 7.3876, 10.6912], [10.4421, 10.3248, 10.6818], [8.3597, 10.3534, 12.7352], [8.2986, 7.4274, 12.7327], [10.4374, 7.2433, 14.6886], [10.5439, 10.5475, 14.6368], [0.0026, -0.0047, 10.6405], [2.1141, 2.9197, 12.7868], [0.004, 5.8885, 10.6561], [2.0456, 8.8113, 12.7275], [-0.0085, 5.8643, 14.7511], [4.1802, -0.0001, 10.6447], [6.2901, 2.9313, 12.7618], [2.6432, 0.3862, 14.3056], [4.1894, 5.9096, 10.6654], [6.1745, 8.9886, 12.8811], [4.1808, 5.8936, 14.7412], [8.3589, -0.011, 10.6424], [10.482, 2.9472, 12.7692], [8.4132, 0.0771, 14.7485], [8.3348, 5.9371, 10.6628], [10.4267, 8.8586, 12.8114], [8.3418, 5.8962, 14.7378]]}}}, "across [-110]": "The search found no route that advances without end."}, "in a cell of 60 sites, which isn't used": {"effective formation energy, eV": {"r²SCAN": 1.0, "PBEsol": 0.81, "RPBE": 0.95}, "migration barrier, eV": {"along [-110]": {"r²SCAN": 1.94, "PBEsol": 1.84, "RPBE": 1.66}}}, "for reference, copper's vacancy on (111), calculated alike": {"migration barrier, eV": {"r²SCAN": 0.74, "PBEsol": 0.75, "RPBE": 0.63}, "activation energy, with its formation, eV": {"r²SCAN": 1.61, "PBEsol": 1.68, "RPBE": 1.35}}, "doubts": ["Some of these results are doubtful; see the notes after them."], "notes_on_the_results": {"doubts": ["From r²SCAN with 60 sites to r²SCAN with the 90 that are used, its barrier along [-110] goes from 1.94 to 1.58 eV. That may come from the cell, or from a form or route that one search missed.", "In r²SCAN the Al adatom on (110) forms for under 0.15 eV, so in equilibrium this face wouldn't stay as it was cut.", "In r²SCAN the Pt adatom on (110) forms for under 0.15 eV, so in equilibrium this face wouldn't stay as it was cut."]}, "run_times": ["r²SCAN relaxation of the crystal, and its stresses in each functional, in the DFT code (3 atoms): 39 s on 16 vCPUs (AMD EPYC).", "r²SCAN relaxation of the clean face in the DFT code (15 atoms): 13 s on 16 vCPUs (AMD EPYC).", "r²SCAN relaxation, 25 runs (59 to 90 atoms): 8 to 21 s each on one H100.", "r²SCAN single point, with a search for lower electronic states, in the DFT code, 34 runs (59 to 90 atoms): 17 to 33 s each on one H100.", "PBEsol single point, with a search for lower electronic states, in the DFT code, 34 runs (59 to 90 atoms): 11 to 24 s each on one H100.", "RPBE single point, with a search for lower electronic states, in the DFT code, 34 runs (59 to 90 atoms): 11 to 24 s each on one H100.", "r²SCAN vibrations in the DFT code, 2 runs (60 to 90 atoms): 33 to 48 s each on one H100.", "search for forms and paths on a learned potential, 3 runs (59 to 89 atoms): 950 to 1,319 s each on 16 vCPUs (AMD EPYC, Intel Xeon).", "r²SCAN single points on proposed structures in the DFT code, 12 runs (59 to 89 atoms): 12 to 25 s each on one H100.", "r²SCAN climbing-image elastic band in the DFT code, 26 runs (59 to 89 atoms): 23 to 91 s each on one H100.", "r²SCAN vibrations, for some of the atoms, in the DFT code, 22 runs (59 to 89 atoms): 68 to 197 s each on one H100."]}